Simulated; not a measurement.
{"formula": "Pd7Cu", "space_group": "Fm-3m", "property": "electric field gradients and quadrupole couplings", "method": {"name": "r²SCAN", "program": "our DFT code", "known_error": "In our tests on 74 crystals, none a known magnet or with a U, 83 quadrupole couplings lay typically 10% from the measured ones, but small ones can be far off, and in four salts with nearly degenerate d orbitals Fe's Mössbauer splittings were mostly 1.6 to 3 times too large."}, "notes": ["The gradients are for atoms at rest. Vzz is the tensor's principal value of largest size. A coupling is the size of eQVzz/h, for the isotope's tabulated quadrupole moment Q (Stone, IAEA, INDC(NDS)-0833, 2021). A site's number counts its element's sites in the structure's order.", "The gradients are those of the magnetic state, whose order, uneven filling of the orbitals or slight distortion can give a site a gradient or an asymmetry that the structure's symmetry forbids. Where it makes a site's atoms differ, the largest is given. An NQR line leaves out the hyperfine field of that order, which would split it."], "caution": "Some of these results are doubtful; see the notes after them.", "structure": {"cell": {"a": 7.752}, "sites": [["Pd", "4a", 0, 0, 0], ["Pd", "24d", 0, 0.25, 0.25], ["Cu", "4b", 0.5, 0.5, 0.5]], "relaxed_in": "r²SCAN", "starting_structure": "a calculated one from the Alexandria database"}, "values": {"sites": {"Pd1": {"Vzz_1e21_V_per_m2": 0.0}, "Pd2": {"Vzz_1e21_V_per_m2": 1.09, "asymmetry": 0.08, "Vzz_axis": "along ⟨100⟩", "isotope": "105Pd", "quadrupole_coupling_size_MHz": 17.4, "highest_NQR_line_MHz": 5.2}, "Cu": {"Vzz_1e21_V_per_m2": 0.0}}}, "ground_state": {"method": "r²SCAN", "program": "our DFT code", "energy_above_hull_meV_per_atom": 0, "magnetic_order": "ferromagnetic", "kind_of_order_is_decided_in_this_method": false}, "notes_on_the_results": {"notes": ["At Pd2, a coarser mesh of k-points changes the gradient by 8%.", "By Löwdin's projections, Pd2's d orbitals hold 9.30 electrons, and dxy + dx²−y² − (dxz + dyz)/2 − dz² is +0.05, with z along the axis of Vzz. These counts move charge from anions to cations, so they compare only between sites with like neighbours, and to about 0.03 electron. A positive imbalance makes Vzz more positive, but uneven p orbitals, which aren't counted, often outweigh it.", "The gradient at Pd2 is what is left of large parts that cancel. In our repeats of gradients over 0.3 × 10²¹ V/m² that passed our other checks, our DFT code's and VASP's sizes differed by over a quarter at 3 of 36 sites of Pd and 12 of 55 of Pt.", "The remaining notes are on the crystal's structure and ground state.", "The magnetic order is undecided, since the lowest states are too close to rank with confidence. DFT often gives a metal weak moments that the real one lacks, so this one's may not be real."]}, "run_times": {"this_property": ["Our DFT code, r²SCAN single point with electric field gradients (8 atoms, 15×15×15 k-mesh, spin-polarised): 27 s on 16 vCPUs (AMD EPYC).", "Our DFT code, r²SCAN single point with electric field gradients (8 atoms, 12×12×12 k-mesh, spin-polarised): 61 s on 4 vCPUs (AMD EPYC).", "Our DFT code, r²SCAN single point (8 atoms, 9×9×9 k-mesh, spin-polarised): 37 s on 4 vCPUs (AMD EPYC).", "Together these used 14 vCPU-minutes."]}}